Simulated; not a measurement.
{"material": "amorphous SiO₂/largely crystalline HfO₂ with an oxide layer of 50% Tb and 50% W", "family": "dipole layers between amorphous silica and largely crystalline hafnia", "design": {"dopant": "W", "codopant": "Tb", "share": 50}, "added_cations_1e14_per_cm2": {"Tb": 3.63, "W": 3.63}, "method": "Learned potentials made this structure. NEP89 quenched the two films, and PET-MAD relaxed them, and then, with every mass set to 25 u, melted the middle of the stack at 5000 K, held it at 3200 K for 4.5 ps, cooled it to 1400 K in 9 ps and then to 100 K, and relaxed it. r²SCAN in our DFT code at 500 eV (PAW, Γ point, dipole correction) then relaxed it for up to 12 steps, towards 0.12 eV/Å. Atoms tagged 0 stayed where the potentials put them, and those tagged 2 moved as one body. The undoped stacks' and crystalline oxides' values were calculated beforehand in our DFT code, with the same PAW files. A threshold shift is the vacuum step of a blank, which is the same stack with a layer of HfO₂, less this stack's. The learned potential is poor for open 4f shells, so it melted Y in place of Tb, and only the DFT relaxation tells the two apart. There Tb is trivalent, with its 4f electrons held in the core, so their levels are left out of the gap.", "check_against_measurements": "This method missed its check: for six elements, differences between mean shifts were 0.32 V off, where 0.25 was allowed and predicting no change gives 0.44. That supports a large change's direction, and not its size. The other quantities are unchecked. No measured shift was compared for Tb. No measured shift was compared for W.", "limits": "There is no silicon channel, gate metal or fixed charge, and the layer was put at the interface by hand. The potentials have no explicit long-range electrostatics. PET-MAD's energies favour large dipoles more than r²SCAN's do, so it probably exaggerates differences between layers. The slab's free faces can set its gap. The melt's height is fixed by an assumed volume for each oxide, which the added thickness mostly repeats.", "note": "This is one small glass. Its step scatters from glass to glass by 0.6 to 1.2 V, depending on the layer, so only the mean of many is a prediction. A state's shares are as our DFT code divides it among the atoms, and another division would give other shares.", "caution": "Some of these results are doubtful; see the notes after them.", "zero_of_the_shifts": "The blank only adds HfO₂ to HfO₂, which should shift nothing, yet its vacuum step lies 0.26 ± 0.05 V from that of the stack with no layer, for an unknown cause. So the zero of these shifts is unsure by about that much, and those from the blank were mostly more negative than the measured ones. This layer's mean shift is negative from the blank and positive from the stack with no layer, so the calculation doesn't show which way it moves a threshold.", "threshold_shift_of_all_cells_V": {"mean": -0.208, "standard_error": 0.063, "cells": 125, "mean_from_the_stack_with_no_layer": 0.048}, "r2SCAN": {"vacuum_step_hafnia_less_silica_eV": -0.217, "slab_gap_eV": 2.344, "highest_filled_state_shares": {"O": 0.95, "Si": 0.0, "Hf": 0.05, "Tb": 0.0, "W": 0.0}, "lowest_empty_state_shares": {"O": 0.38, "Si": 0.0, "Hf": 0.03, "Tb": 0.02, "W": 0.57}, "threshold_shift_V": -1.458, "largest_force_left_eV_per_angstrom": 0.1, "dopants": {"Tb": {"effective_coordination_number": 5.23, "oxygen_bond_angstrom": 2.244, "share_of_its_oxygens_on_Si": 0.35, "share_of_its_oxygens_on_Hf": 0.45}, "W": {"effective_coordination_number": 4.47, "oxygen_bond_angstrom": 1.831, "share_of_its_oxygens_on_Si": 0.17, "share_of_its_oxygens_on_Hf": 0.44}}, "Si_O_Si_bridges": 43, "oxygens_on_one_Si": 10, "O_O_bonds": 0}, "structure_from_the_learned_potentials": {"cell_angstrom": [10.5, 10.5, 30.0], "elements": "O O O Si O O O Si Si Si O O O O Si O O O O O O O O O O Si Si O O O Si Si O Si O O Si O O O Si Si Si O Si O O Si O O O O O O O O Si O Si O O Si Si O Si O Si Si O Si O O O Hf O O Hf O O Hf O O O Hf O O Hf Hf Hf O O Hf Hf O O O Hf Hf O O O O O O O Hf O Hf Hf Hf O O O O O O O Hf O O Hf O O Hf O Hf O O O Hf Hf O Hf O O O O O O O O Hf Hf O O O O O Tb O Tb O W O O W Tb O W O O O O Tb O O W O O O", "tags": "10011101101011011000001010011010111000100000101001110010001011000011011122122111111212222111221121222212211112121222111122112111111121211222212111111111111111111111111111", "positions_angstrom": [[6.434, 1.116, 11.703], [8.244, 7.063, 5.167], [1.873, 1.411, 6.987], [1.642, 3.664, 11.416], [1.486, 5.193, 12.008], [2.656, 6.236, 10.04], [1.326, 9.439, 7.256], [7.668, 6.189, 11.019], [9.781, 2.675, 9.606], [7.905, 9.722, 8.463], [7.046, 3.521, 15.75], [9.821, 8.393, 6.446], [10.284, 9.498, 17.039], [0.494, 2.83, 10.662], [4.308, 3.884, 6.376], [4.209, 1.873, 12.535], [5.385, 3.227, 10.408], [9.495, 9.501, 8.792], [7.973, 9.884, 5.252], [5.726, 4.216, 5.652], [7.394, 2.097, 5.52], [3.8, 10.243, 7.481], [10.205, 1.546, 15.78], [7.485, 3.846, 7.569], [7.456, 5.852, 9.438], [7.238, 3.66, 5.956], [0.405, 1.994, 6.736], [1.776, 2.72, 12.796], [8.44, 5.187, 11.963], [1.698, 5.361, 7.723], [5.3, 6.842, 12.942], [2.68, 9.256, 8.103], [2.906, 3.7, 10.414], [1.861, 9.374, 11.257], [8.617, 1.763, 10.257], [7.784, 0.582, 7.582], [1.443, 4.853, 6.192], [3.001, 4.612, 5.681], [2.553, 1.358, 14.667], [8.394, 4.509, 5.178], [8.338, 4.94, 8.427], [3.43, 1.327, 7.376], [1.965, 6.646, 8.662], [0.536, 7.417, 8.719], [7.764, 0.592, 10.969], [4.382, 4.26, 7.98], [9.355, 4.201, 9.405], [0.031, 8.687, 7.848], [7.431, 8.528, 7.424], [2.386, 9.582, 9.717], [2.302, 7.941, 11.9], [6.253, 6.654, 11.638], [0.649, 3.451, 6.099], [0.347, 5.81, 5.389], [7.219, 9.984, 9.887], [4.195, 2.248, 6.289], [9.213, 5.822, 5.704], [9.158, 5.789, 7.331], [6.868, 6.638, 15.647], [9.852, 1.128, 5.856], [5.032, 8.36, 13.311], [2.784, 1.396, 13.052], [8.248, 0.815, 6.028], [3.086, 7.684, 8.043], [8.273, 8.459, 6.009], [10.147, 2.132, 8.131], [2.607, 6.377, 11.649], [4.135, 3.373, 9.379], [3.798, 1.894, 8.848], [5.563, 2.494, 11.87], [0.255, 9.37, 11.355], [2.375, 0.078, 12.232], [9.177, 1.058, 22.557], [5.253, 9.895, 23.258], [7.704, 5.631, 19.673], [3.979, 2.752, 24.455], [5.452, 6.215, 22.945], [0.012, 10.286, 20.496], [9.561, 7.96, 22.172], [3.941, 4.118, 20.342], [4.782, 6.12, 20.615], [2.583, 4.879, 18.775], [4.102, 3.527, 16.251], [2.873, 7.778, 24.201], [8.061, 9.588, 20.823], [1.085, 4.428, 22.762], [5.346, 2.682, 22.915], [7.806, 1.015, 24.093], [0.415, 6.424, 22.745], [8.664, 7.562, 11.008], [7.748, 2.563, 20.024], [8.677, 0.842, 20.115], [2.632, 4.431, 24.064], [3.434, 9.732, 24.65], [8.975, 3.888, 22.321], [7.197, 6.998, 21.897], [0.014, 2.626, 23.022], [4.009, 0.709, 20.45], [6.052, 8.163, 23.747], [6.901, 6.003, 24.442], [3.839, 4.335, 22.419], [6.367, 4.401, 22.538], [10.409, 2.479, 20.721], [8.767, 9.536, 24.055], [1.178, 8.373, 23.292], [0.874, 6.252, 19.401], [9.975, 5.913, 20.896], [6.009, 9.429, 17.815], [0.962, 2.535, 18.936], [8.028, 7.637, 23.616], [10.446, 7.725, 13.43], [9.175, 2.685, 24.574], [10.449, 4.343, 18.897], [1.502, 2.761, 24.627], [1.603, 6.186, 24.506], [1.157, 0.769, 23.086], [2.517, 9.787, 20.439], [8.468, 7.629, 20.359], [7.26, 7.972, 18.733], [3.76, 6.183, 16.606], [10.264, 9.865, 22.493], [3.906, 7.805, 22.543], [4.797, 8.015, 18.736], [8.933, 4.112, 20.317], [6.19, 0.072, 24.833], [6.006, 6.356, 18.914], [4.986, 9.568, 21.114], [5.85, 2.066, 17.555], [10.165, 7.878, 19.209], [3.58, 8.006, 20.452], [1.003, 2.869, 15.007], [2.184, 7.833, 18.851], [7.939, 4.329, 23.94], [5.274, 4.377, 18.713], [6.47, 0.954, 22.528], [1.96, 6.629, 21.087], [10.013, 4.044, 14.419], [6.7, 2.768, 24.423], [9.331, 6.061, 23.952], [3.856, 0.956, 22.579], [4.058, 6.043, 24.464], [1.069, 9.492, 18.959], [2.732, 1.151, 24.226], [5.038, 2.538, 20.818], [7.936, 8.424, 13.512], [1.92, 4.78, 15.052], [1.865, 0.667, 18.102], [6.246, 3.419, 12.924], [6.28, 9.694, 14.38], [9.798, 1.423, 18.374], [3.646, 1.189, 16.862], [3.928, 6.031, 12.516], [9.286, 8.596, 12.355], [5.072, 10.254, 16.12], [1.672, 3.123, 16.944], [2.47, 5.09, 16.845], [0.024, 6.122, 14.941], [4.653, 0.217, 18.653], [9.206, 0.376, 16.823], [6.559, 8.163, 16.048], [8.39, 6.185, 15.299], [8.021, 0.074, 15.531], [6.374, 5.716, 16.936], [7.854, 4.362, 13.844], [0.983, 6.145, 17.028], [8.622, 10.404, 12.152], [5.754, 3.681, 16.963], [2.688, 2.482, 19.982], [7.8, 0.065, 18.176], [6.067, 6.114, 14.265]]}, "structure_after_r2SCAN": {"cell_angstrom": [10.5, 10.5, 30.0], "elements": "O O O Si O O O Si Si Si O O O O Si O O O O O O O O O O Si Si O O O Si Si O Si O O Si O O O Si Si Si O Si O O Si O O O O O O O O Si O Si O O Si Si O Si O Si Si O Si O O O Hf O O Hf O O Hf O O O Hf O O Hf Hf Hf O O Hf Hf O O O Hf Hf O O O O O O O Hf O Hf Hf Hf O O O O O O O Hf O O Hf O O Hf O Hf O O O Hf Hf O Hf O O O O O O O O Hf Hf O O O O O Tb O Tb O W O O W Tb O W O O O O Tb O O W O O O", "tags": "10011101101011011000001010011010111000100000101001110010001011000011011122122111111212222111221121222212211112121222111122112111111121211222212111111111111111111111111111", "positions_angstrom": [[6.459, 1.144, 11.706], [8.244, 7.063, 5.167], [1.873, 1.411, 6.987], [1.641, 3.705, 11.339], [1.436, 5.223, 11.92], [2.674, 6.244, 10.017], [1.326, 9.439, 7.256], [7.592, 6.25, 10.912], [9.777, 2.698, 9.586], [7.905, 9.722, 8.463], [7.364, 3.66, 15.864], [9.821, 8.393, 6.446], [10.307, 9.62, 16.745], [0.509, 2.833, 10.608], [4.308, 3.884, 6.376], [4.186, 1.794, 12.374], [5.408, 3.249, 10.406], [9.495, 9.501, 8.792], [7.973, 9.884, 5.252], [5.726, 4.216, 5.652], [7.394, 2.097, 5.52], [3.8, 10.243, 7.481], [10.205, 1.698, 15.536], [7.485, 3.846, 7.569], [7.397, 5.866, 9.344], [7.238, 3.66, 5.956], [0.405, 1.994, 6.736], [1.807, 2.762, 12.695], [8.288, 5.193, 11.847], [1.698, 5.361, 7.723], [5.262, 6.946, 12.788], [2.68, 9.256, 8.103], [2.917, 3.733, 10.364], [1.806, 9.385, 11.207], [8.592, 1.811, 10.221], [7.784, 0.582, 7.582], [1.443, 4.853, 6.192], [3.001, 4.612, 5.681], [2.564, 1.418, 14.549], [8.394, 4.509, 5.178], [8.338, 4.94, 8.427], [3.43, 1.327, 7.376], [1.965, 6.646, 8.662], [0.536, 7.417, 8.719], [7.775, 0.629, 10.942], [4.382, 4.26, 7.98], [9.366, 4.229, 9.405], [0.031, 8.687, 7.848], [7.431, 8.528, 7.424], [2.4, 9.6, 9.7], [2.223, 7.953, 11.859], [6.168, 6.772, 11.444], [0.649, 3.451, 6.099], [0.347, 5.81, 5.389], [7.218, 10.005, 9.884], [4.195, 2.248, 6.289], [9.213, 5.822, 5.704], [9.158, 5.789, 7.331], [6.847, 6.812, 15.417], [9.852, 1.128, 5.856], [4.964, 8.465, 13.11], [2.761, 1.405, 12.949], [8.248, 0.815, 6.028], [3.086, 7.684, 8.043], [8.273, 8.459, 6.009], [10.147, 2.132, 8.131], [2.574, 6.402, 11.616], [4.157, 3.373, 9.373], [3.798, 1.894, 8.848], [5.557, 2.506, 11.869], [0.205, 9.4, 11.203], [2.279, 0.088, 12.189], [9.282, 1.196, 22.232], [5.358, 10.033, 22.933], [7.904, 5.808, 19.294], [4.085, 2.89, 24.131], [5.558, 6.353, 22.62], [0.094, 10.427, 20.177], [9.672, 8.101, 21.845], [4.047, 4.26, 20.056], [4.902, 6.264, 20.328], [2.874, 5.117, 18.399], [4.271, 3.866, 16.025], [2.978, 7.916, 23.877], [8.173, 9.738, 20.527], [1.19, 4.566, 22.438], [5.452, 2.82, 22.59], [7.912, 1.153, 23.769], [0.52, 6.562, 22.42], [8.671, 7.548, 10.861], [7.856, 2.751, 19.685], [8.755, 1.013, 19.855], [2.738, 4.569, 23.74], [3.539, 9.871, 24.326], [9.081, 4.029, 21.998], [7.317, 7.12, 21.559], [0.119, 2.764, 22.697], [4.063, 0.832, 20.147], [6.157, 8.302, 23.422], [7.006, 6.141, 24.118], [3.944, 4.473, 22.095], [6.472, 4.539, 22.213], [10.506, 2.607, 20.419], [8.872, 9.674, 23.731], [1.283, 8.511, 22.968], [1.019, 6.376, 19.073], [10.118, 6.047, 20.577], [6.039, 9.563, 17.5], [1.029, 2.613, 18.623], [8.133, 7.775, 23.292], [10.382, 7.815, 13.321], [9.28, 2.823, 24.25], [10.621, 4.459, 18.595], [1.607, 2.899, 24.303], [1.708, 6.324, 24.181], [1.262, 0.907, 22.762], [2.58, 9.907, 20.155], [8.599, 7.787, 20.04], [7.338, 8.154, 18.45], [3.759, 6.542, 16.083], [10.369, 10.003, 22.169], [4.011, 7.943, 22.219], [4.88, 8.114, 18.408], [9.071, 4.275, 20.0], [6.295, 0.21, 24.508], [6.142, 6.519, 18.672], [5.073, 9.712, 20.781], [5.776, 2.13, 17.293], [10.285, 7.984, 18.885], [3.676, 8.141, 20.13], [1.039, 2.992, 14.84], [2.293, 7.985, 18.527], [8.044, 4.467, 23.616], [5.55, 4.463, 18.566], [6.575, 1.092, 22.204], [2.108, 6.724, 20.753], [10.036, 4.175, 14.267], [6.805, 2.906, 24.099], [9.436, 6.199, 23.628], [3.961, 1.094, 22.255], [4.163, 6.181, 24.139], [1.142, 9.607, 18.661], [2.837, 1.289, 23.901], [5.11, 2.654, 20.503], [7.818, 8.419, 13.259], [1.981, 4.9, 14.781], [1.901, 0.788, 17.808], [6.163, 3.369, 13.019], [6.245, 9.901, 14.054], [9.84, 1.532, 18.091], [3.681, 1.377, 16.619], [3.906, 6.067, 12.448], [9.239, 8.62, 12.218], [5.108, 10.441, 15.804], [1.814, 3.248, 16.693], [2.671, 5.299, 16.496], [0.028, 6.23, 14.852], [4.639, 0.27, 18.347], [9.212, 0.486, 16.544], [6.559, 8.348, 15.751], [8.367, 6.319, 15.126], [8.081, 0.143, 15.214], [6.284, 5.923, 16.682], [7.858, 4.423, 13.795], [1.103, 6.256, 16.798], [8.652, 10.472, 12.118], [5.893, 3.799, 16.853], [2.793, 2.651, 19.605], [7.809, 0.234, 17.865], [6.079, 6.22, 14.053]]}, "notes_on_the_results": {"known_limit": "Where our DFT code holds a lanthanide's 4f shell in the core, it uses pslibrary's PAW files with an added f projector. That projector was set by agreement with VASP, so a repeat in VASP isn't wholly independent. "}, "run_times": ["melt and quench of 2 cells with the learned potential PET-MAD, 64 runs (170 atoms): 2,822 to 5,839 s each on 4 vCPUs (AMD EPYC, Intel Xeon).", "r²SCAN relaxation in our DFT code, 128 runs (170 atoms): 163 to 1,241 s each on 16 vCPUs (AMD EPYC, Intel Xeon).", "HSE06 single point in our DFT code, 3 runs (170 atoms): 606 to 1,069 s each on 16 vCPUs (AMD EPYC, Intel Xeon)."]}